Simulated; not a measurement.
{"formula": "Cs3Bi(AsO4)2", "space_group": "P-3m1", "property": "spin–orbit splittings at the band edges", "method": {"name": "r²SCAN with spin–orbit coupling", "program": "dft", "known_error": "In our tests on 11 semiconductors with no atom heavier than tellurium, r²SCAN's split-off energies were typically 5% under the measured ones (in Carrier and Wei, arXiv:cond-mat/0403409), while its gaps are usually too narrow, and its spin splittings have had only one test against measurement (Sakano et al., arXiv:1205.3005)."}, "notes": ["The bands, and so the gap, were made self-consistent with spin–orbit coupling, with no atom moved.", "The crystal has an inversion, which with time reversal keeps every level twofold, so no band's spins are split.", "The remaining notes are on the crystal's structure and ground state.", "With spin–orbit coupling a gap in r²SCAN is usually too narrow, so it needn't be nearer the real one than the gap without."], "structure": {"cell": {"a": 6.071, "c": 8.631}, "sites": [["Cs", "1a", 0, 0, 0], ["Cs", "2d", "1/3", "2/3", 0.249], ["Bi", "1b", 0, 0, 0.5], ["As", "2d", "1/3", "2/3", 0.7238], ["O", "2d", "1/3", "2/3", 0.9165], ["O", "6i", 0.1801, 0.8199, 0.6586]], "relaxed_in": "r²SCAN", "starting_structure": "a calculated one from the Alexandria database"}, "values": {"r²SCAN_gap_without_the_coupling_eV": 3.21, "r²SCAN_gap_with_the_coupling_eV": 2.76, "valence_top_at": "H", "conduction_bottom_at": "A", "valence_spin_splitting_meV": 0, "valence_spin_splitting_coefficient_α_eV_Å": 0, "conduction_spin_splitting_meV": 0, "conduction_spin_splitting_coefficient_α_eV_Å": 0}, "ground_state": {"method": "r²SCAN", "program": "dft", "energy_above_hull_meV_per_atom": 0, "magnetic_order": "none"}, "notes_on_the_results": {"notes": ["Without the coupling, neither edge is a threefold level that lies clear of the other bands, so no split-off energy is given.", "The remaining notes are on the crystal's structure and ground state.", "Without spin–orbit coupling, a wide gap in r²SCAN of an oxide of Bi is typically within about 10% of the measured edge of absorption."]}, "run_times": {"this_property": ["r²SCAN+SOC single point with band energies (14 atoms, 36 k-points, with a search for the band edges over many further k-points): 11 s on 16 vCPUs (AMD EPYC)."]}}